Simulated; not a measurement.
{"film": "amorphous In–Zn oxide (In:Zn = 1:5)", "defect": "one added H", "series": "Added H atoms in amorphous In–Zn oxide (In:Zn = 1:5), from site to site", "method": "Plane-wave PAW DFT in our DFT code, at the one k-point (¼, ¼, ¼) and at the film's own fixed lattice. r²SCAN found the structures, with the middle of a smooth cutoff at 330 eV in the searches and then at 540 eV. HSE06, DD-PBE0 and HISS are single points at those structures, at 510 eV. DD-PBE0 has 1/ε∞ = 0.253 of exact exchange, by the film's calculated ε∞, and HISS is a double range-separated hybrid. An even number of electrons was relaxed without spin, and then tested for a lower magnetic state in r²SCAN, but in the hybrids only at saddles with a narrow gap. \"HSE06, relaxed\" is no single point, but has each structure converged again in HSE06. At each charge DFT relaxed starting structures about the site, and for a full shell that stayed there a learned potential proposed more. The lowest form at the site was taken, which needn't be the lowest in the cell. Where hops were searched, it then settled, step by step, into any lower minimum that it reaches with its electrons kept, either over less than 0.2 eV or, if that minimum is no hop away, by a way no higher than its lowest hop. Values are for the settled form unless they say otherwise. H was searched throughout one sphere, of radius 3.5 Å about an O, so its forms lie at different places. At +1 it's a hydroxyl. At −1 it was searched as H⁻ on metal, and separately as a hydroxyl beside two electrons that metals trap within 4.2 Å of the H, and a level takes the lower of those in each method unless it says otherwise. That second search mostly began by drawing two metals together as the O between them made way. It had no learned potential, hops or settling, so how fast its form arises is unknown, and charge 0 wasn't started from it. A formation energy has the Fermi level at the conduction edge, counts O from ½O₂ and H from ½H₂ at rest, and has Kumagai and Oba's correction for a charge's images. A level (q/q′) is the Fermi level at which those charges tie. Levels are counted from the same method's conduction edge in the perfect cell, with its atoms at rest, so a negative one is in the gap and a positive one in the band. That edge is at Γ, from a 2×2×2 mesh. Electrons that spread over more than a quarter of the atoms are the band's, and give no value. Atoms' shares and charges, lengths and harmonic wavenumbers are r²SCAN's. A free energy adds the ideal gas and three modes for each atom that comes or goes, and no other change in the film's vibrations or edges. To see whether the glass itself had relaxed, each full shell's form was undone, with any missing O put back in the best of up to 25 holes. A form one hop away wasn't, and may include such a gain. It's the end of one of the lowest few hops, and others may end lower. In, Ga and Zn count as bonded to O within 2.65, 2.35 and 2.5 Å, and to H within 2.45, 2.2 and 2.25. A bond to O is broken or made if it passes that by 0.15 Å on both sides. Coordinates are in Å from the O, the vacant site, the H or the middle of two H.", "film's_making": "The film is modelled by 6 cubic, periodic and stoichiometric cells of 150 atoms, with no surface and no hydrogen of their own. A learned potential cooled each from a melt, at 30 K/ps from 1,900 to 700 K, at no pressure. Most compositions were cooled more slowly, but those like this one then tend to crystallise. 2 more of this film's cells were dropped for beginning to crystallise. r²SCAN relaxed the cells to zero pressure, though a cube keeps a shear stress of about 1 GPa, and aged them: it put a vacancy (neutral, and +2) or a proton at each O, or a hydride beside each metal atom, relaxed, undid that and relaxed again, and kept any form that was over 0.04 eV lower with no O–O or metal–metal bond. A wider search can still find lower ones. A sputtered or ALD film isn't made so, and its structure may differ.", "known_errors": "At 34 sites r²SCAN's search was repeated with twice the effort and another seed. Of their 60 forms, 49 kept their energy within 0.05 eV. Seven came out lower, by up to 0.4 eV (about 30% of r²SCAN's gap), and four higher, by up to 0.75. Forms in five compositions were relaxed again in cells eight times as large, in r²SCAN at the lower cutoff and with no new search. Some bare vacancies then gave their electrons to the band, and fell by 0.4 to 1.5 eV (30% of r²SCAN's gap or more), so the small cell can hold forms that a film wouldn't. They were all three neutral ones whose filled level lay within 0.3 eV of the conduction edge, three of 13 from there to 0.7, and seven of nine at +1 within 0.6, but none of 13 deeper forms. With electrons kept at the defect, 39 levels moved by 0.05 eV (root mean square; 4% of that gap), and 81 formation energies by 0.06, but 20 others, in which more than five atoms move over 0.5 Å, by 0.18 (15%). At the same structures, 16 r²SCAN levels differed in VASP by 0.04 eV, and 40 formation energies by 0.07 (root mean squares; 3 and 5% of the gap). From each method's conduction edge, 29 levels lay on average 0.57 eV higher in r²SCAN than in the RPA with G₀W₀'s edge, and 0.40 higher in HSE06 (19 and 14% of G₀W₀'s gap). DD-PBE0's and HISS's differed from the RPA's by 2 and 5% of it (root mean squares), though their gaps are 17% wider. Those tests were made before the hydroxyl was searched at −1. With about twice the starts its energy stayed within 0.05 eV at 17 of 24 sites, fell at six, by up to 0.3 eV (about 25% of r²SCAN's gap), and rose at one, by 0.4. A site then also starts from the whole cell's other minima, which lowered about one in eight, by a median of 0.3 eV and up to 1.2. Others may be missed by as much. In cells eight times as large, 20 forms with two electrons trapped beside one H were relaxed again too. Five of the nine whose filled level lay over r²SCAN's conduction edge or within 0.3 eV of it gave them to the band, but none of 11 deeper ones. With their electrons kept, their levels moved by 0.05 eV (root mean square; 3% of r²SCAN's gap). With the hydroxyl, 13 r²SCAN levels differed in VASP by 0.02 eV (2% of the gap), and 11 lay on average 0.57 eV over the RPA's, HSE06's 0.36 over, DD-PBE0's 0.04 under and HISS's 0.06 over (19, 12, 1 and 2% of G₀W₀'s gap). The correction for images puts its whole charge at the H, which by a model of two point charges lowers its level by about 0.02 eV.", "lab_check": "We found no measured thermodynamic level or formation energy of this defect in an amorphous film, so those and their trends with composition are unchecked. r²SCAN and HSE06 make H a shallow donor in crystalline ZnO, In₂O₃ and β-Ga₂O₃, as H or muonium is observed to be, while DD-PBE0 and HISS put its (+1/−1) level 0.3 eV under β-Ga₂O₃'s conduction edge. In dense amorphous InGaZnO₄ each method makes the lowest H⁺ stabler than the lowest H⁻ up to the conduction edge, in all eight cells, and in HSE06 no neutral atom was stable at any of 58 sites, as measured carriers and muons imply. A hydroxyl beside two trapped electrons, which was searched after that check, is stabler than the cell's lowest H⁺ at the edge in one of them in DD-PBE0 and HISS, and in none in r²SCAN or HSE06. With no bar set, H⁻'s filled level there (at the 50 or so sites where it stood out from the valence band) was on average 27% shallower in HSE06 than a measured state that grows with H but may be OH's, and 3 to 6% deeper in HISS and DD-PBE0. Five of hydrogen's harmonic wavenumbers in crystalline ZnO and In₂O₃ were 5.3% from measured ones in r²SCAN (root mean square, with the stretches' anharmonicity taken out), which just misses our bar of 5%. HSE06's gap of amorphous InGaZnO₄ is 21% under measured ones, and DD-PBE0's and HISS's are 8 to 9% over.", "cell": {"atoms": "In12 Zn60 O78", "side_Å": 12.29, "film's_density_g/cm³": 5.92}, "site": "cell 4, site 76, an O that was chosen at random, apart from its cell's others", "cell's_gap_eV": {"r²SCAN": 0.86, "HSE06": 1.97, "DD-PBE0": 2.69, "HISS": 2.86, "HSE06, relaxed": 2.02}, "calculated_static_permittivity_in_the_correction": 12.1, "charges": [{"charge": "+1", "starting_structures": "54, of which 14 went to another place or bonding", "hydrogen_is": "a hydroxyl", "hydrogen": [{"nearest_O_Å": 1.022, "next_O_Å": 1.56, "between_those_O_Å": 2.58, "nearest_O's_metals": "Zn at 1.99 Å (4 O), Zn at 2.07 Å (4 O), In at 2.17 Å (5 O)", "Bader_charge_e": 0.63}], "from_the_chosen_site_Å": 3.19, "film's_change": {"furthest_move": "Zn by 1.00 Å", "move_over_0.5_Å": "2 Zn and 3 O", "bonds_broken": "4 Zn–O", "bonds_made": "2 Zn–O"}, "atoms_within_3.5_Å_xyz": "H 0.00 0.00 0.00; O -0.31 -0.11 -0.97; O 0.66 0.27 1.39; Zn 2.32 -0.02 0.56; Zn -0.83 -0.48 2.36; Zn 0.84 -1.41 -1.95; Zn -0.64 1.73 -1.85; O -2.20 -1.02 0.99; In -2.40 -0.65 -1.14; O 2.41 -1.45 -0.75; Zn 0.45 2.09 2.05; O 3.01 1.22 -0.88; O -1.46 2.46 1.90", "H's_wavenumbers_cm⁻¹": [2608, 1216, 1121], "formation_energy_eV": {"r²SCAN": -0.79, "HSE06": -0.6, "DD-PBE0": -0.29, "HISS": -0.29, "HSE06, relaxed": -0.57}, "of_which_the_images'_correction_in_r²SCAN_eV": 0.07, "a_lower_form_one_hop_away": {"hop": "the proton moves to another O", "barrier_in_r²SCAN_eV": 0.76, "formation_energy_eV": {"r²SCAN": -0.98, "HSE06": -0.8, "DD-PBE0": -0.49, "HISS": -0.51, "HSE06, relaxed": -0.77}}, "to_add_for_a_free_energy_eV": {"for its H, against 0.05 bar of H₂": {"100 °C": 0.42}}}, {"charge": "0", "searched_without": "any start from the hydroxyl beside trapped electrons, which with one electron may be a form too, and the lowest", "starting_structures": "3, of which 2 gave electrons to the conduction band", "hydrogen_is": "H on metal", "hydrogen": [{"nearest_O_Å": 2.394, "its_metals": "Zn at 1.67 Å (4 O), Zn at 1.74 Å (3 O)", "Bader_charge_e": -0.24}], "from_the_chosen_site_Å": 3.16, "film's_change": {"furthest_move": "Zn by 0.70 Å", "move_over_0.5_Å": "1 Zn", "bonds_broken": "1 Zn–O"}, "formation_energy_eV": {"r²SCAN": 1.89, "HSE06": 2.29, "DD-PBE0": 2.3, "HISS": 2.4}}, {"charge": "−1", "searched_as": "H⁻ on metal", "starting_structures": "45, of which 17 went to another place or bonding and 6 gave electrons to the conduction band", "hydrogen_is": "H on metal", "hydrogen": [{"nearest_O_Å": 2.504, "its_metals": "Zn at 1.65 Å (3 O), Zn at 1.72 Å (3 O), Zn at 2.11 Å (4 O)", "Bader_charge_e": -0.47}], "from_the_chosen_site_Å": 2.98, "film's_change": {"furthest_move": "Zn by 1.00 Å", "move_over_0.5_Å": "1 Zn and 2 O", "bonds_broken": "2 Zn–O"}, "atoms_within_3.5_Å_xyz": "H 0.00 0.00 0.00; Zn -0.54 0.65 -1.42; Zn 0.11 0.58 1.61; Zn 1.40 -1.55 0.32; O -0.16 -2.44 -0.55; Zn 2.07 1.46 -0.56; O 1.03 -1.09 2.18; O 1.32 2.07 1.20; O 1.00 1.46 -2.19; O -1.66 0.97 2.18; O 2.86 -0.32 -0.48; O -2.10 1.74 -1.08; O -1.73 -0.71 -2.34; In -2.15 -2.07 -0.68; Zn -2.49 2.08 0.78; O -2.01 -2.40 1.51; Zn -0.61 -1.93 2.85", "H's_wavenumbers_cm⁻¹": [1668, 953, 526], "highest_filled_Kohn–Sham_level_with_over_8%_on_H,_where_near_or_over_the_valence_edge_eV": {"r²SCAN": -0.61, "HSE06": -1.64, "DD-PBE0": -2.35, "HISS": -2.47, "HSE06, relaxed": -1.66}, "formation_energy_eV": {"r²SCAN": 1.33, "HSE06": 1.14, "DD-PBE0": 0.82, "HISS": 0.7, "HSE06, relaxed": 1.12}, "of_which_the_images'_correction_in_r²SCAN_eV": 0.11, "to_add_for_a_free_energy_eV": {"for its H, against 0.05 bar of H₂": {"100 °C": 0.31}}}, {"charge": "−1", "searched_as": "a hydroxyl beside two trapped electrons", "starting_structures": "98, of which 13 went to another place or bonding, 55 gave electrons to the conduction band and 3 trapped their charge elsewhere in the film", "hydrogen_is": "a hydroxyl", "hydrogen": [{"nearest_O_Å": 1.006, "next_O_Å": 1.64, "between_those_O_Å": 2.63, "nearest_O's_metals": "Zn at 1.97 Å (4 O), Zn at 2.13 Å (4 O), In at 2.30 Å (5 O)", "Bader_charge_e": 0.6}], "trapped_electrons": {"of_the_highest_filled_level": "In with 3 O has 19% (and gains 0.67 e), Zn with 3 O has 14% (and gains 0.33 e)", "closest_of_those_metals": "In–Zn at 2.61 Å, against 3.30 in the perfect film"}, "from_the_chosen_site_Å": 2.45, "film's_change": {"furthest_move": "O by 1.83 Å", "move_over_0.5_Å": "5 O, 1 In and 4 Zn", "bonds_broken": "2 In–O and 9 Zn–O", "bonds_made": "1 In–O and 5 Zn–O"}, "atoms_within_3.5_Å_xyz": "H 0.00 0.00 0.00; O 0.55 0.78 0.32; O -0.86 -1.16 -0.77; Zn -1.02 1.76 1.00; Zn 0.88 -1.92 -0.89; Zn 1.70 -0.24 1.78; Zn -1.84 0.33 -1.63; In 1.26 1.40 -1.78; O 2.00 -0.51 -1.80; O -2.61 1.04 0.07; O 0.23 -1.06 2.65; O -0.75 1.88 -2.25; Zn -1.34 -2.01 1.98", "H's_wavenumbers_cm⁻¹": [2886, 1211, 1090], "trapped_electrons'_Kohn–Sham_level_eV": {"r²SCAN": 0.05, "HSE06": -0.47, "DD-PBE0": -1.13, "HISS": -0.87, "HSE06, relaxed": -0.56}, "formation_energy_eV": {"r²SCAN": 1.06, "HSE06": 0.77, "DD-PBE0": 0.45, "HISS": 0.23, "HSE06, relaxed": 0.74}, "of_which_the_images'_correction_in_r²SCAN_eV": 0.09, "relaxed_at_+1,_in_r²SCAN_at_the_lower_cutoff": {"over_the_form_given_at_+1_eV": 0.87, "film's_furthest_atom_from_its_first_place_Å": 1.81}}], "level_(+1/−1)_from_the_conduction_edge_eV": {"r²SCAN": 0.93, "HSE06": 0.69, "DD-PBE0": 0.37, "HISS": 0.26, "HSE06, relaxed": 0.66}, "that_level_with_each_form_at_−1_eV": {"searched as H⁻ on metal": {"r²SCAN": 1.06, "HSE06": 0.87, "DD-PBE0": 0.56, "HISS": 0.5, "HSE06, relaxed": 0.84}, "searched as a hydroxyl beside two trapped electrons": {"r²SCAN": 0.93, "HSE06": 0.69, "DD-PBE0": 0.37, "HISS": 0.26, "HSE06, relaxed": 0.66}}, "that_level_with_the_lower_forms_one_hop_away_eV": {"r²SCAN": 1.02, "HSE06": 0.78, "DD-PBE0": 0.47, "HISS": 0.37, "HSE06, relaxed": 0.76}, "stable_charge_at_the_conduction_edge,_before_any_hop": {"r²SCAN": "+1", "HSE06": "+1", "DD-PBE0": "+1", "HISS": "+1", "HSE06, relaxed": "+1"}, "those_methods_agree_on_it": true, "repeats": [{"method": "Exact exchange with RPA correlation in our DFT code, on r²SCAN's orbitals, with a screening cutoff of 200 eV and at the same k-point and structures. The program warns of so coarse a mesh, but in one InGaZnO₄ cell a 2×2×2 one moved a level and two barriers by under 0.01 eV (about 1% of a barrier). The gap and the edge are G₀W₀'s, on r²SCAN, with a 2×2×2 mesh and a screening cutoff of 100 eV, and the images' correction is r²SCAN's.", "cell's_gap_eV": 2.26, "level_(+1/−1)_with_the_first_form_at_−1,_from_the_conduction_edge_eV": 0.49}], "notes": ["At charge 0, relaxing in HSE06 led to another structure, with a move of 0.8 Å, so that has no value.", "In the second form at −1, in r²SCAN, the highest filled level lies over the conduction edge or within 0.3 eV of it, so in a larger cell the band may take its electrons."], "note_on_the_runs": "A run of rough relaxations has up to four, with the time of all and the steps of the longest.", "run_times": ["rough r²SCAN relaxations of a search, in our DFT code, 59 runs (150 to 151 atoms): 85 to 1,822 s each on 4 vCPUs (AMD EPYC, Intel Xeon).", "relaxations with a learned potential, and not DFT, 2 runs (151 atoms): 6 s each on one shared H100.", "r²SCAN relaxation and single point, in our DFT code, 5 runs (150 to 151 atoms): 215 to 594 s each on 8 vCPUs (Intel Xeon).", "single points in HSE06, DD-PBE0, HISS, with the search for lower states, in our DFT code, 4 runs (151 atoms): 39 to 127 s each on one H100.", "HSE06 relaxation and single point, in our DFT code, 4 runs (151 atoms): 21 to 60 s each on one H100.", "r²SCAN force constants by finite differences, in our DFT code, 3 runs (151 atoms): 271 to 762 s each on 8 vCPUs (AMD EPYC, Intel Xeon).", "the molecule H₂ in each method, in our DFT code (2 atoms): 64 s on one H200.", "single point with r²SCAN, then GW, in our DFT code (150 atoms): 36 s on one H100.", "single point with r²SCAN, then the RPA, in our DFT code, 2 runs (151 atoms): 69 to 74 s each on one H100.", "rough r²SCAN relaxations of a search, in our DFT code (150 atoms): 9 s on one H200.", "r²SCAN relaxation and single point, in our DFT code (150 atoms): 10 s on one H200.", "single points in HSE06, DD-PBE0, HISS, with the search for lower states, in our DFT code (150 atoms): 34 s on one H200.", "HSE06 relaxation and single point, in our DFT code (150 atoms): 20 s on one H200.", "single points in r²SCAN, HSE06, DD-PBE0, HISS, with the search for lower states, in our DFT code (150 atoms): 89 s on one H200.", "single points in HSE06, with the search for lower states, in our DFT code (150 atoms): 38 s on one H200."]}